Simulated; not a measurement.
{"series": "N going under Al₃Ti(110)", "what_changes": "the coverage", "about": "These values are gathered from the members' own records, and the series may have further members that aren't given here. A pair of members is compared in the methods that have both. The methods disagree on it if two put it in opposite orders, each by more than any stated margin, and it's otherwise too close to tell if one is within that margin. Signs are counted likewise. A percentage is null where the mean size is within the margin. Agreement between methods doesn't show that they're right.", "quantities": [{"quantity": "the shallow state's energy over that on the face, in eV", "methods_and_checks": ["Plane-wave PAW DFT in VASP 6.6.1, with its usual datasets at 450 eV. rev-vdW-DF2 made the structures, from the proposals of the learned potential PET-MAD. RPBE, BEEF-vdW and r²SCAN+rVV10 are single points on those, with all lengths scaled to each one's own lattice. The face is an ideal one, in a small cell with no other defect, and energies are electronic unless they say otherwise. The shallow zone is the first 2 to 3 Å under the face, and the deep one the next as many. The values are for one atom going under, while any others stay on the face. Our check against measurements, mostly quoted ones, had only lone atoms in pure metals, with no halogen and only two on a lattice site. It added the interstitials' zero-point energies. For the deepest H's energy against the enthalpy of solution in the bulk, in 14 cases (H), rev-vdW-DF2 was off by a mean 0.11 eV (24% of their mean size), and by 21% in the changes between them, which met our mark. The first figure is 42% in RPBE, 52% in BEEF-vdW and 23% in r²SCAN+rVV10. For the face's state against the deepest, beside the enthalpy of segregation, in 15 cases (C, S, Si and H), rev-vdW-DF2 was off by a mean 0.29 eV (23% of their mean size), and by 56% in the changes between them, which missed our mark. The first figure is 25% in RPBE, 25% in BEEF-vdW and 30% in r²SCAN+rVV10. Those on a lattice site were off by 0.70 eV (50%) and 0.75 eV (79%), against measurements that we had marked beforehand as weak. For the barriers against measured ones, most of which are of diffusion in the bulk and were set beside the inner hop's, in 15 cases (C, H, N and O), rev-vdW-DF2 was off by a mean 0.24 eV (18% of their mean size), and by 34% in the changes between them, which missed our mark. The first figure is 17% in RPBE, 19% in BEEF-vdW and 19% in r²SCAN+rVV10."], "members": [{"member": "1.4 on each nm²", "rev-vdW-DF2": -0.06, "RPBE": 0.19, "BEEF-vdW": 0.18, "r²SCAN+rVV10": 0.02}, {"member": "5.7 on each nm²", "note": "The top before the deep state may be too high, as another route couldn't be settled in DFT. Its proposed saddle didn't converge.", "rev-vdW-DF2": 0.15, "RPBE": 0.15, "BEEF-vdW": 0.15, "r²SCAN+rVV10": 0.13}, {"member": "10.0 on each nm²", "note": "The layer has rebuilt the face, with one of the film's atoms 1.3 Å off its clean site. The film's sites are counted from that form, and other such forms may be lower. The state on the face isn't the lowest that was found. A structure with one of the film's atoms moved by over 1.5 Å lies 1.71 eV lower, in rev-vdW-DF2 on the structures' mesh, and such structures weren't sought for themselves. The shallow state has a whole plane of the film shifted sideways by 0.3 Å, so its energy may depend on the slab's size. The shallow state isn't the lowest that was found. A structure with one of the film's atoms moved by over 1.5 Å lies 0.49 eV lower, in rev-vdW-DF2 on the structures' mesh, and such structures weren't sought for themselves. The deep state has a whole plane of the film shifted sideways by 0.3 Å, so its energy may depend on the slab's size. The deep state has a close rival in its zone, which is 0.06 eV lower in rev-vdW-DF2 on the structures' mesh. The top before the deep state has a whole plane of the film shifted sideways by 0.5 Å, so its energy may depend on the slab's size.", "rev-vdW-DF2": -0.9, "RPBE": -0.77, "BEEF-vdW": -0.83, "r²SCAN+rVV10": -0.81}], "agreement": {"margin": 0.05, "all methods": {"on_each_member's_sign": {"agree": 2, "disagree": 1}, "on_each_pair's_order": {"agree": 2, "disagree": 0, "too_close_to_tell": 1}}, "RPBE against rev-vdW-DF2": {"on_each_member's_sign": {"agree": 2, "disagree": 1}, "on_each_pair's_order": {"agree": 2, "disagree": 0, "too_close_to_tell": 1}, "mean_difference": 0.127, "mean_absolute_difference_as_percent_of_the_mean_size": 34.2, "mean_absolute_difference_in_changes_between_members_as_percent_of_their_mean_size": 23.8}, "BEEF-vdW against rev-vdW-DF2": {"on_each_member's_sign": {"agree": 2, "disagree": 1}, "on_each_pair's_order": {"agree": 2, "disagree": 0, "too_close_to_tell": 1}, "mean_difference": 0.103, "mean_absolute_difference_as_percent_of_the_mean_size": 27.9, "mean_absolute_difference_in_changes_between_members_as_percent_of_their_mean_size": 22.9}, "r²SCAN+rVV10 against rev-vdW-DF2": {"on_each_member's_sign": {"agree": 2, "disagree": 0, "too_close_to_tell": 1}, "on_each_pair's_order": {"agree": 3, "disagree": 0}, "mean_difference": 0.05, "mean_absolute_difference_as_percent_of_the_mean_size": 17.1, "mean_absolute_difference_in_changes_between_members_as_percent_of_their_mean_size": 10.5}}}, {"quantity": "the deep state's energy over that on the face, in eV"}, {"quantity": "the barrier from the face to the shallow state, in eV", "methods_and_checks": ["Plane-wave PAW DFT in VASP 6.6.1, with its usual datasets at 450 eV. rev-vdW-DF2 made the structures, from the proposals of the learned potential PET-MAD. RPBE, BEEF-vdW and r²SCAN+rVV10 are single points on those, with all lengths scaled to each one's own lattice. The face is an ideal one, in a small cell with no other defect, and energies are electronic unless they say otherwise. The shallow zone is the first 2 to 3 Å under the face, and the deep one the next as many. The values are for one atom going under, while any others stay on the face. Our check against measurements, mostly quoted ones, had only lone atoms in pure metals, with no halogen and only two on a lattice site. It added the interstitials' zero-point energies. For the deepest H's energy against the enthalpy of solution in the bulk, in 14 cases (H), rev-vdW-DF2 was off by a mean 0.11 eV (24% of their mean size), and by 21% in the changes between them, which met our mark. The first figure is 42% in RPBE, 52% in BEEF-vdW and 23% in r²SCAN+rVV10. For the face's state against the deepest, beside the enthalpy of segregation, in 15 cases (C, S, Si and H), rev-vdW-DF2 was off by a mean 0.29 eV (23% of their mean size), and by 56% in the changes between them, which missed our mark. The first figure is 25% in RPBE, 25% in BEEF-vdW and 30% in r²SCAN+rVV10. Those on a lattice site were off by 0.70 eV (50%) and 0.75 eV (79%), against measurements that we had marked beforehand as weak. For the barriers against measured ones, most of which are of diffusion in the bulk and were set beside the inner hop's, in 15 cases (C, H, N and O), rev-vdW-DF2 was off by a mean 0.24 eV (18% of their mean size), and by 34% in the changes between them, which missed our mark. The first figure is 17% in RPBE, 19% in BEEF-vdW and 19% in r²SCAN+rVV10."], "members": [{"member": "1.4 on each nm²", "rev-vdW-DF2": 0.93, "RPBE": 1.13, "BEEF-vdW": 1.15, "r²SCAN+rVV10": 1.1}, {"member": "5.7 on each nm²", "note": "The top before the deep state may be too high, as another route couldn't be settled in DFT. Its proposed saddle didn't converge.", "rev-vdW-DF2": 0.44, "RPBE": 0.4, "BEEF-vdW": 0.42, "r²SCAN+rVV10": 0.49}], "agreement": {"margin": 0.05, "all methods": {"on_each_member's_sign": {"agree": 2, "disagree": 0}, "on_each_pair's_order": {"agree": 1, "disagree": 0}}, "RPBE against rev-vdW-DF2": {"on_each_member's_sign": {"agree": 2, "disagree": 0}, "on_each_pair's_order": {"agree": 1, "disagree": 0}, "mean_difference": 0.08, "mean_absolute_difference_as_percent_of_the_mean_size": 17.5, "mean_absolute_difference_in_changes_between_members_as_percent_of_their_mean_size": 49.0}, "BEEF-vdW against rev-vdW-DF2": {"on_each_member's_sign": {"agree": 2, "disagree": 0}, "on_each_pair's_order": {"agree": 1, "disagree": 0}, "mean_difference": 0.1, "mean_absolute_difference_as_percent_of_the_mean_size": 17.5, "mean_absolute_difference_in_changes_between_members_as_percent_of_their_mean_size": 49.0}, "r²SCAN+rVV10 against rev-vdW-DF2": {"on_each_member's_sign": {"agree": 2, "disagree": 0}, "on_each_pair's_order": {"agree": 1, "disagree": 0}, "mean_difference": 0.11, "mean_absolute_difference_as_percent_of_the_mean_size": 16.1, "mean_absolute_difference_in_changes_between_members_as_percent_of_their_mean_size": 24.5}}}]}